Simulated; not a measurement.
{"formula": "Cd3SeS2", "space_group": "Fdd2", "property": "point defect", "of": {"defect": "Co on Cd's site", "site": ["Cd", "16b", 0.007, 0.0815, 0.5045]}, "method": {"name": "r²SCAN+rVV10 supercell at one k-point, searched from several starting structures in PBEsol, corrected for its size, and set against HSE06's band edges", "program": "VASP 6.6.1, with our DFT code for the band edges and the permittivity, and pydefect 0.10.1 for the correction", "known_error": "Twenty-nine levels of Ti to Cu, nearly all in tetrahedral semiconductors, were 0.2 eV from measured ones on average, but both in gaps of over 3.5 eV were 0.8 too high; formation energies were 0.5 eV off for Schottky and Frenkel pairs, nearly all in halides, and a like calculation of neutral oxygen vacancies was 0.8 eV off."}, "notes": ["The remaining notes are on the crystal's structure and ground state.", "The gap in r²SCAN+rVV10 is typically 20 to 30% too narrow, by our tests."], "caution": "Some of these results are doubtful; see the notes after them.", "structure": {"cell": {"a": 8.391, "b": 25.18, "c": 11.857}, "sites": [["Cd", "16b", 0.0003, 0.2462, 0], ["Cd", "16b", 0.007, 0.0815, 0.5045], ["Cd", "16b", 0.0073, 0.4174, 0.5066], ["Se", "16b", 0.0007, 0.3317, 0.1283], ["S", "8a", 0, 0, 0.1292], ["S", "8a", 0, 0, 0.6293], ["S", "16b", 0.0004, 0.1656, 0.1284]], "relaxed_in": "r²SCAN+rVV10", "starting_structure": "a calculated one from the Alexandria database"}, "values": {"host_band_gap_eV": 1.89, "stable_charges": [1, 0], "further_charges_may_be_stable": true, "transition_levels": [{"charges": "+1/0", "above_valence_band_eV": 0.15, "below_conduction_band_eV": 1.75}], "formation_energy_with_fermi_level_at_valence_band_top_eV": {"+2": 0.88, "+1": 0.1, "0": 0.24, "-1": 2.6}, "formation_energy_with_fermi_level_in_mid_gap_eV": 0.24, "growth_for_these_energies": {"favours_the_defect": "most", "chemical_potentials_from_elements_at_0_K_eV": {"Co": 0.0, "Cd": -0.58}, "in_equilibrium_with": ["solid CdS from the Materials Project", "solid CoS from our own calculations"]}, "unpaired_electrons": {"+1": 4, "0": 3}}, "ground_state": {"method": "r²SCAN+rVV10", "program": "our DFT code", "energy_above_hull_meV_per_atom": 5, "magnetic_order": "none"}, "notes_on_the_results": {"notes": ["Charges from +3 to −1 were calculated, in a supercell of 72 atoms whose images lie 11.9 Å apart. There, at one mean-value k-point, away from Γ, VASP relaxed 27 defect structures with PBEsol, and then, with r²SCAN+rVV10, the best at each charge that the defect held. A relaxation stops, often at its first step in the second functional, once it is predicted to gain under 4 meV more in the first or 8 meV in the second, and that gain is counted. One that runs out of steps may have up to 50 meV left. The size correction (after Kumagai and Oba) uses a static permittivity of 9.3. Of three sites it is on the one that is lowest at a charge of +1, by 0.03 and 0.13 eV in PBEsol. Its other charges were started only there, and on another site its levels may differ.", "Aligned by the mean electrostatic potential, HSE06's valence-band top lies 0.33 eV below r²SCAN+rVV10's, and its conduction-band bottom 0.26 eV above r²SCAN+rVV10's, whose gap is 1.31 eV with the supercell's settings. Unless it is said below, a deep level stays put while those edges move, so its depth changes by that edge's shift.", "No negative state was found to be stable in the gap (though the crossing (0/−1) lies only 0.47 eV inside the conduction band).", "At a charge of +1, with four unpaired electrons and 75% of the atoms' spin on one Co, it has 2 S at 2.25 Å and 2 Se at 2.39 Å, where Cd had 2 S at 2.53 Å and 2 Se at 2.63 Å. At a charge of 0, with three unpaired electrons and 90% of the atoms' spin on one Co, it has 2 S at 2.29 Å and 2 Se at 2.43 Å, where Cd had 2 S at 2.53 Å and 2 Se at 2.63 Å.", "These energies put the crystal 5 meV per atom above its competing phases of other formulas, which is within the functional's error, so it is taken as level with them, which narrows the chemical potentials' range or fixes them.", "Where Co has a partly filled d or f shell, its levels are less sure, since r²SCAN misplaces such a shell. At a charge of +3 a state with two unpaired electrons lay lowest in PBEsol, but had some of its charge in a band. So the one that was kept, with no unpaired electrons, may be an excited state, and that charge more stable than it seems.", "With the Fermi level at the valence-band top, the formation energy is 1.18 eV at a charge of +3. By these runs that charge is never stable, and in a larger cell the defect may not keep it.", "At a charge of +2, where it isn't stable, the last carriers may be the band's own, which only so small a cell holds near the defect. The level (+1/0) lies inside r²SCAN's own valence band, and would leave the gap if it moved with that edge to HSE06's. Only the nearest neighbours are listed, so longer bonds may be left out."]}, "run_times": {"this_property": ["Our DFT code, r²SCAN single point (24 atoms, 25 k-points): 76 s on 4 vCPUs (AMD EPYC).", "Our DFT code, r²SCAN single point (24 atoms, 75 k-points): 25 s on 16 vCPUs (AMD EPYC).", "Our DFT code, r²SCAN single point with band energies (24 atoms, 25 k-points, bands at 33 k-points): 31 s on 16 vCPUs (AMD EPYC).", "Our DFT code, r²SCAN single point with band energies (24 atoms, 25 k-points, bands at 4 k-points): 43 s on 4 vCPUs (AMD EPYC).", "Our DFT code, HSE06 single point (24 atoms, 32 k-points): 5.1 min on 32 vCPUs (AMD EPYC).", "Our DFT code, r²SCAN single point with band energies (24 atoms, 32 k-points, bands at 4 k-points): 32 s on 4 vCPUs (AMD EPYC).", "Our DFT code, r²SCAN DFPT Γ-point phonons, permittivity and Born charges with their ground state (24 atoms, 48 k-points, 160-point k-mesh for the density and further k-points of its own for the field's response): 8.0 min on 16 vCPUs (AMD EPYC).", "pydefect, finite-size charge corrections, 30 runs: 2 to 3 s each on 4 vCPUs (AMD EPYC), summing to 66 s.", "Its runs, timed or not, include those on the perfect crystal, and any on an element, but not those behind its hull of competing phases."]}}